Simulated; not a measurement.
{"formula": "Ge", "space_group": "Fd-3m", "property": "electric field gradients and quadrupole couplings", "method": {"name": "r²SCAN", "program": "dft", "known_error": "In our tests on 74 crystals, 83 quadrupole couplings of various elements lay typically 10% from the measured ones, and within 25% four times in five, though small ones can be far off."}, "notes": ["The gradients are for atoms at rest. Vzz is the tensor's principal value of largest size. A coupling is the size of eQVzz/h, for the isotope's tabulated quadrupole moment Q (Stone, IAEA, INDC(NDS)-0833, 2021). A site's number counts its element's sites in the structure's order."], "structure": {"origin_choice": 2, "cell": {"a": 15.249}, "sites": [["Ge", "8a", 0.125, 0.125, 0.125], ["Ge", "32e", 0.2169, 0.2169, 0.2169], ["Ge", "96g", 0.0674, 0.0674, 0.3704]], "relaxed_in": "r²SCAN", "starting_structure": "a calculated one from the Materials Project"}, "values": {"sites": {"Ge1": {"Vzz_1e21_V_per_m2": 0.0}, "Ge2": {"Vzz_1e21_V_per_m2": -0.97, "asymmetry": 0.0, "Vzz_axis": "along ⟨111⟩ (towards a neighbouring Ge)", "isotope": "73Ge", "quadrupole_coupling_size_MHz": 4.62, "highest_NQR_line_MHz": 0.77}, "Ge3": {"Vzz_1e21_V_per_m2": 1.22, "asymmetry": 0.11, "Vzz_axis": "at 65° to its shortest bond (to Ge)", "isotope": "73Ge", "quadrupole_coupling_size_MHz": 5.76, "highest_NQR_line_MHz": 0.959}}}, "ground_state": {"method": "r²SCAN", "program": "dft", "energy_above_hull_meV_per_atom": 45, "magnetic_order": "none"}, "notes_on_the_results": {"notes": ["By Löwdin's projections, Ge2's p orbital along the axis of Vzz holds 0.90 electrons, and the two across it 0.89 each on average; Ge3's p orbital along the axis of Vzz holds 0.88 electrons, and the two across it 0.89 each on average. These counts move charge from anions to cations, so they compare only between sites with like neighbours, and to about 0.03 electron. In our tests an imbalance of under 0.2 electron followed the gradient poorly.", "The remaining notes are on the crystal's structure and ground state.", "Another structure of this formula, a measured one (COD 9011999) in space group Fd-3m too but with its atoms arranged differently, lies 44 meV per atom below the crystal.", "At its size, the gap in r²SCAN is typically 20 to 40% too narrow, by our tests, and can be under half the real one."]}, "run_times": {"this_property": ["r²SCAN single point with electric field gradients (34 atoms, 4×4×4 k-mesh): 11 s on 16 vCPUs (AMD EPYC).", "r²SCAN single point (34 atoms, 4×4×4 k-mesh): 19 s on 16 vCPUs (AMD EPYC).", "Together these used 8.0 vCPU-minutes."]}}